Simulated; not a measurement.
{"formula": "RbNaCe2S4", "space_group": "Imma", "property": "magnetic ground state among collinear orders", "method": {"name": "r²SCAN+rVV10", "program": "dft", "known_error": "On compounds of Ce, Yb and the actinides in our tests, it told rightly whether a magnet has a net moment or is an antiferromagnet in 29 of 41, and gave moments to 30 of 43 that have no magnetic order. Its competing phases and elements may have used any of our builds. Put on one zero, their energies agreed within 0.13 meV per atom in nine of ten, but about one magnetic run in fifty ended in another state."}, "notes": ["The moments are spins alone, and a site's is that within a sphere whose radius is about 0.4 of its atom's shortest bond.", "A label such as Ce1 counts that element's sites, in the structure's order.", "r²SCAN leaves the 4f electron of trivalent Ce at the Fermi level, which can make an insulator a metal. A partly filled 4f shell has several states in r²SCAN, and a calculation can end in one that is up to 0.1 eV per atom above the lowest.", "Beside the open 4f shell of trivalent Ce, Eu or Yb, the gap in r²SCAN+rVV10 usually opens at the 4f levels, and was 4 to 8 times too narrow in our tests on five oxides.", "The moment on Ce is the spin alone, without the orbital moment, which opposes the spin and is usually larger."], "caution": "Some of these results are doubtful; see the notes after them.", "structure": {"cell": {"a": 8.409, "b": 8.615, "c": 12.079}, "sites": [["Rb", "4c", 0.25, 0.25, 0.25], ["Na", "4a", 0, 0, 0], ["Ce", "4b", 0, 0, 0.5], ["Ce", "4d", 0.25, 0.25, 0.75], ["S", "8h", 0, 0.0285, 0.7387], ["S", "8i", 0.2328, 0.25, 0.5132]], "relaxed_in": "r²SCAN+rVV10", "starting_structure": "a calculated one from the Alexandria database"}, "values": {"magnetic_order": "ferromagnetic", "kind_of_order_is_decided_in_this_method": false, "net_moment_μB_per_formula_unit": 2.0, "magnetisation_T": 0.11, "site_moments_μB": {"Ce1": 1.0, "Ce2": 0.98}, "list_of_orders": [{"order": "spins opposed in half of the Ce2–Ce2 pairs at 4.20 Å, 3/4 of the Ce1–Ce2 pairs at 4.26 Å and half of the Ce1–Ce1 pairs at 7.36 Å", "energy_meV_per_magnetic_atom": -0.1}, {"order": "spins opposed in all of the Ce2–Ce2 pairs at 4.20 Å, half of the Ce1–Ce2 pairs at 4.26 Å and none of the Ce1–Ce1 pairs at 7.36 Å", "energy_meV_per_magnetic_atom": -0.1}, {"order": "spins opposed in none of the Ce2–Ce2 pairs at 4.20 Å, half of the Ce1–Ce2 pairs at 4.26 Å and none of the Ce1–Ce1 pairs at 7.36 Å", "energy_meV_per_magnetic_atom": 0.0}, {"order": "parallel spins", "energy_meV_per_magnetic_atom": 0}]}, "ground_state": {"method": "r²SCAN+rVV10", "program": "dft", "energy_above_hull_meV_per_atom": 43}, "notes_on_the_results": {"notes": ["By their coarse meshes of k-points, the list's energies can be several meV off.", "The lowest orders that were compared lie within 1 meV per magnetic atom of each other, so in this method the crystal would order only below about 10 K, if at all, unless other pairs of spins couple more strongly.", "The magnetic order is undecided, since the lowest states are too close to rank with confidence. One of them has opposed spins and no net moment, and the values are for another.", "This is the lowest state found from 12 collinear starts. The list's distances and energies, per Ce, are from rougher runs with fewer k-points, on the structure relaxed from parallel spins. The differences below zero are too small for those runs to tell, and the lowest had no final run. The gap depends on the order: in r²SCAN+rVV10 and on the same k-points, another state, with opposed spins and no net moment, has a gap that is 0.07 eV wider. The list leaves out further states, from +0.1 up."]}}